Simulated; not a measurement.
{"formula": "ZrSe2", "space_group": "P-3m1", "property": "relaxed structure and ground state", "method": {"name": "LAK", "program": "VASP 6.6.1", "in_general": "The crystal is relaxed with density functional theory in VASP, a plane-wave PAW code, using LAK, a meta-GGA functional, with spin. DFT starts from a learned potential's guess (PET-MAD or PET-OMat) where that lies near the starting structure, and from the starting structure too where the guess goes far. A few collinear magnetic orders are tried wherever a moment survives, and the relaxation keeps the starting symmetry unless such an order lowers it. All this is at 0 K, for perfectly ordered crystals, without zero-point energy, spin–orbit coupling, a Hubbard U or long-range dispersion forces. VASP gives the energies, forces and stresses, and our own optimiser moves the atoms and the cell, with the stress corrected for the finite cutoff."}, "structure": {"cell": {"a": 3.862, "c": 6.422}, "sites": [["Zr", "1a", 0, 0, 0], ["Se", "2d", "1/3", "2/3", 0.2438]], "relaxed_in": "LAK", "starting_structure": "a calculated one from the Materials Project", "before_relaxation": {"space_group": "P-3m1", "cell": {"a": 3.811, "c": 6.4}, "sites": [["Zr", "1a", 0, 0, 0], ["Se", "2d", "1/3", "2/3", 0.2441]]}}, "values": {"volume_Å3_per_atom": 27.65, "density_g_per_cm3": 4.99, "formation_energy_eV_per_atom": -1.506, "band_gap_eV": 0.97, "least_direct_gap_eV": 1.56, "magnetic_order": "none"}, "notes_on_the_results": {"notes": ["Relaxed ZrSe₂: space group P-3m1, 3 atoms in the primitive cell, 27.65 Å³ per atom, 4.99 g/cm³", "Neighbours: Zr has 6 Se at 2.72 Å [ZrSe₆ octahedron]. Se has 3 Zr at 2.72 Å. The shortest Zr–Zr distance is 3.86 Å.", "The strongest bonds, judged by their lengths, form layers, and the shortest contact between those is Se–Se at 3.97 Å.", "Formation energy: −1.506 eV per atom, from hcp Zr (space group P6_3/mmc) and trigonal Se (space group P3_121).", "Magnetism: no moments survive from a start with parallel spins.", "Band gap (LAK): 0.97 eV, indirect, from a point near k = (0.07, 0.02, 0) to L. The least direct gap is 1.56 eV, at Γ. Here k is in the reciprocal axes of the conventional cell."]}, "run_times": {"this_calculation": ["VASP, LAK single point (3 atoms, 75 k-points, spin-polarised, light settings): 22 s on 4 vCPUs (AMD EPYC).", "The learned potential PET-OMat, finite-difference Hessian to precondition DFT's relaxation, 2 runs (3 atoms): 11 to 12 s each on 4 vCPUs (AMD EPYC).", "VASP, LAK relaxation, 2 runs (3 atoms): 71 s (75 k-points, 5 steps) and 72 s (288 k-points, 3 steps) on 4 vCPUs (AMD EPYC).", "VASP, LAK single point with band energies (3 atoms, 144 k-points, bands at 168 k-points): 2.5 min on 4 vCPUs (AMD EPYC).", "Together these used 23 vCPU-minutes."]}}